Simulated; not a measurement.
{"formula": "TaNb2C2", "space_group": "R-3m", "property": "orbital make-up of the electronic states", "method": {"name": "r²SCAN, with Löwdin's projections of the states", "program": "our DFT code", "known_error": "In our tests on 61 crystals, our DFT code and VASP agreed within 0.05 eV on a centre and 1 point on a share nine times in ten, but another choice of orbitals often changes a share by 10 to 60% of itself, and typically moves a centre by 0.1 eV, or by 0.3 for an early metal's d and 0.7 for a metal's p."}, "notes": ["Our DFT code projects the states on free atoms' orbitals, made orthogonal by Löwdin's method, and our own script averages over energy, so counts and shares are approximate.", "A shell's centre is the mean energy of the middle 80% of its filled states, over all its element's atoms, and its marks are the means around their 10% and 90% points. Its count includes its share of the bonds, so a formally empty shell has one too.", "Energies are from the Fermi level, and states are counted down to −17 eV. A shell may have gaps between its marks, so its centre is a mean and needn't be a level. Weight in a distant band can pull a mark far out, and the centre too.", "Densities of states are of both spins, and are converged to about 5%, except beside narrow peaks and in dips. Those at the Fermi level are averaged over about 0.1 eV, so beside a steep edge they take in its tail.", "The rest of the states lies in shells that aren't named, such as most elements' outer s, or in no orbital, as between the atoms. Most metals' empty p shells aren't projected on, so their neighbours' counts and shares take in part of that weight.", "These states are calculated without spin–orbit coupling, which would split Ta 5d."], "values": {"filled_shells": {"Ta 5d": {"electrons_per_atom": 3.7, "centre_eV": null, "lower_mark_eV": null, "upper_mark_eV": -1.3}, "Nb 4d": {"electrons_per_atom": 4.0, "centre_eV": -3.08, "lower_mark_eV": -7.5, "upper_mark_eV": -0.8}, "C 2p": {"electrons_per_atom": 3.3, "centre_eV": -4.9, "lower_mark_eV": -6.7, "upper_mark_eV": -2.8}}, "states_at_the_fermi_level_per_eV_per_atom": 0.32, "mean_states_per_eV_per_atom_in_ranges_from_the_fermi_level": {"−1.5 to 0 eV": 0.38, "−0.3 to 0 eV": 0.31, "0 to 0.3 eV": 0.41, "0 to 1.5 eV": 0.47}, "shares_at_the_fermi_level_percent": {"Nb 4d": 65, "C 2p": 17, "Ta 5d": 14, "the rest": 4}, "states_at_the_fermi_level_per_eV_per_atom_of_its_element": {"Ta 5d": 0.22, "Nb 4d": 0.51, "C 2p": 0.14}}, "structure": {"cell": {"a": 3.152, "c": 22.476}, "sites": [["Ta", "3a", 0, 0, 0], ["Nb", "6c", 0, 0, 0.2216], ["C", "6c", 0, 0, 0.3914]], "relaxed_in": "r²SCAN", "starting_structure": "a calculated one from the Alexandria database"}, "ground_state": {"method": "r²SCAN", "program": "our DFT code", "energy_above_hull_meV_per_atom": 30, "magnetic_order": "none"}, "notes_on_the_results": {"notes": ["Part of Ta 5d lies far down, among the s bands, which pull its lower mark down to −10.9 eV, and can pull its centre too, which comes out at −4.85 eV, so neither is given as a value.", "Within 1.5 eV of the Fermi level the density of states, per eV and atom and averaged over about 0.1 eV, is highest (0.60) at the upper end of that range. Within 1.5 eV of the Fermi level it is lowest (0.27) at −0.60 eV."]}, "run_times": {"this_property": ["Our DFT code, r²SCAN single point with density of states (5 atoms, 13×13×13 k-mesh, 24×24×24 k-mesh for the density of states): 14 s on 16 vCPUs (AMD EPYC)."]}}